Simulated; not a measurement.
{"material": "amorphous SiO₂/largely crystalline HfO₂ with an oxide layer of 75% Hg and 25% Ta", "family": "dipole layers between amorphous silica and largely crystalline hafnia", "design": {"dopant": "Hg", "codopant": "Ta", "share": 25}, "added_cations_1e14_per_cm2": {"Hg": 5.44, "Ta": 1.81}, "method": "Learned potentials made this structure. NEP89 quenched the two films, and PET-MAD relaxed them, and then, with every mass set to 25 u, melted the middle of the stack at 5000 K, held it at 3200 K for 4.5 ps, cooled it to 1400 K in 9 ps and then to 100 K, and relaxed it. r²SCAN at 500 eV (PAW, Γ point, dipole correction) then relaxed it for up to 12 steps, towards 0.12 eV/Å. Atoms tagged 0 stayed where the potentials put them, and those tagged 2 moved as one body. The undoped stacks' and crystalline oxides' values were calculated beforehand in the DFT code, with the same PAW files. A threshold shift is the vacuum step of a blank, which is the same stack with a layer of HfO₂, less this stack's.", "check_against_measurements": "This method missed its check: for six elements, differences between mean shifts were 0.32 V off, where 0.25 was allowed and predicting no change gives 0.44. That supports a large change's direction, and not its size. The other quantities are unchecked. No measured shift was compared for Hg.", "limits": "There is no silicon channel, gate metal or fixed charge, and the layer was put at the interface by hand. The potentials have no explicit long-range electrostatics. PET-MAD's energies favour large dipoles more than r²SCAN's do, so it probably exaggerates differences between layers. The slab's free faces can set its gap. The melt's height is fixed by an assumed volume for each oxide, which the added thickness mostly repeats.", "note": "This is one small glass. Its step scatters from glass to glass by 0.6 to 1.2 V, depending on the layer, so only the mean of many is a prediction. A state's shares are as the DFT code divides it among the atoms, and another division would give other shares.", "zero_of_the_shifts": "The blank only adds HfO₂ to HfO₂, which should shift nothing, yet its vacuum step lies 0.26 ± 0.05 V from that of the stack with no layer, for an unknown cause. So the zero of these shifts is unsure by about that much, and those from the blank were mostly more negative than the measured ones.", "r2SCAN": {"vacuum_step_hafnia_less_silica_eV": -0.182, "slab_gap_eV": 2.326, "highest_filled_state_shares": {"Si": 0.0, "O": 0.95, "Hf": 0.05, "Hg": 0.0, "Ta": 0.0}, "lowest_empty_state_shares": {"Si": 0.02, "O": 0.52, "Hf": 0.03, "Hg": 0.43, "Ta": 0.01}, "threshold_shift_V": -1.445, "largest_force_left_eV_per_angstrom": 0.099, "dopants": {"Hg": {"effective_coordination_number": 2.67, "oxygen_bond_angstrom": 2.101, "share_of_its_oxygens_on_Si": 0.23, "share_of_its_oxygens_on_Hf": 0.69}, "Ta": {"effective_coordination_number": 4.33, "oxygen_bond_angstrom": 1.91, "share_of_its_oxygens_on_Si": 0.11, "share_of_its_oxygens_on_Hf": 0.78}}, "Si_O_Si_bridges": 44, "oxygens_on_one_Si": 8, "O_O_bonds": 0}, "structure_from_the_learned_potentials": {"cell_angstrom": [10.5, 10.5, 29.0], "elements": "Si Si O O Si O O Si O Si Si Si O O O O Si Si O O O O Si O O O O O Si O Si O O O O O Si O Si O Si O O O O O O O O O Si O Si Si Si Si O Si O O O O O Si Si O O O O O O Si O O O O O O Hf O O O O O Hf O O Hf O Hf O O Hf O O O Hf Hf O Hf Hf O O Hf O O O O Hf Hf O Hf Hf Hf O O O O Hf O O O O O O O Hf O Hf Hf O O Hf O O O O Hf Hf Hf O Hf O O O Hg O O O O O O Ta Hg O Hg O Ta O Hg O Hg Hg", "tags": "1001111011100101110100101010010110101001110001111110100011100001001110101122122121122222211111211212222112122221212111122211111121222121212111221111111111111111111", "positions_angstrom": [[7.292, 6.183, 14.681], [10.06, 7.42, 6.161], [2.42, 7.739, 7.299], [3.755, 8.021, 9.582], [2.296, 1.594, 11.772], [0.827, 3.457, 9.365], [5.032, 4.229, 12.247], [6.4, 3.985, 6.707], [7.265, 0.532, 10.886], [5.129, 2.636, 12.138], [7.815, 4.297, 9.488], [7.18, 6.887, 5.854], [9.618, 8.591, 7.213], [5.507, 2.262, 10.603], [2.889, 2.609, 8.223], [0.388, 9.75, 9.852], [1.866, 4.109, 10.438], [5.941, 5.487, 11.841], [6.654, 5.325, 5.765], [1.218, 5.554, 10.728], [2.307, 5.9, 5.504], [6.117, 7.909, 5.124], [4.489, 8.116, 11.014], [0.992, 3.598, 6.697], [4.857, 6.656, 11.579], [8.722, 7.001, 5.295], [9.971, 7.419, 10.039], [6.251, 1.048, 8.271], [8.091, 9.01, 7.577], [6.902, 5.85, 13.103], [3.432, 8.661, 8.149], [2.292, 0.964, 10.296], [5.839, 2.266, 13.587], [0.709, 1.144, 8.145], [6.758, 5.084, 10.472], [4.889, 4.062, 7.277], [10.131, 5.963, 10.677], [2.571, 5.163, 7.978], [4.986, 8.916, 5.749], [10.022, 2.415, 14.08], [1.535, 0.156, 9.119], [8.685, 9.071, 11.576], [0.806, 8.001, 5.257], [0.138, 6.085, 6.922], [6.625, 2.439, 6.126], [6.72, 9.778, 13.254], [7.894, 2.698, 9.778], [9.652, 5.93, 12.221], [1.643, 3.096, 11.734], [9.24, 4.977, 9.748], [2.684, 9.607, 13.155], [2.778, 10.134, 8.142], [9.491, 8.944, 10.148], [1.266, 2.675, 8.032], [3.678, 4.028, 8.343], [6.469, 0.862, 6.646], [3.327, 8.822, 11.906], [7.128, 9.655, 11.72], [4.228, 8.129, 15.93], [7.447, 4.266, 7.906], [7.717, 10.283, 6.59], [4.834, 8.659, 7.355], [3.55, 8.438, 5.062], [6.728, 1.563, 9.788], [1.484, 5.181, 6.752], [7.299, 7.582, 7.34], [3.468, 4.197, 10.003], [8.276, 9.373, 9.129], [7.748, 0.851, 20.354], [5.354, 0.035, 5.721], [5.909, 8.884, 10.934], [2.321, 7.546, 5.684], [0.114, 6.283, 18.706], [7.587, 9.948, 18.193], [3.693, 4.3, 23.887], [6.138, 7.794, 23.934], [2.761, 9.612, 18.24], [6.458, 6.042, 22.122], [7.575, 0.794, 22.402], [1.566, 8.039, 16.544], [3.737, 6.039, 21.926], [3.846, 4.252, 15.044], [2.473, 7.967, 20.27], [8.992, 9.542, 21.925], [7.575, 4.293, 22.408], [8.946, 7.794, 23.883], [3.692, 0.795, 23.877], [2.326, 7.791, 22.404], [6.133, 0.789, 23.927], [1.441, 7.76, 18.474], [3.747, 1.871, 12.381], [10.196, 0.845, 20.046], [8.869, 9.684, 19.802], [6.686, 7.614, 15.078], [8.939, 0.796, 23.879], [5.028, 7.803, 19.772], [6.485, 4.364, 17.724], [10.24, 6.042, 23.511], [5.512, 2.66, 16.814], [2.326, 4.293, 22.408], [4.991, 9.54, 23.506], [6.457, 2.544, 22.12], [1.212, 9.542, 22.124], [3.88, 2.486, 19.829], [5.306, 5.892, 17.865], [6.137, 4.289, 23.938], [5.159, 3.966, 19.41], [8.985, 2.547, 21.926], [4.988, 6.04, 23.514], [2.323, 0.794, 22.406], [3.736, 2.55, 21.928], [8.965, 5.861, 19.828], [7.578, 7.792, 22.408], [1.293, 4.273, 18.706], [1.207, 6.041, 22.117], [0.097, 9.257, 18.819], [2.67, 4.237, 20.284], [3.267, 1.51, 15.374], [9.001, 2.527, 19.758], [8.944, 4.3, 23.884], [3.739, 9.54, 21.922], [1.206, 2.542, 22.117], [2.593, 0.745, 20.292], [6.878, 4.929, 15.641], [2.514, 2.512, 18.384], [8.214, 7.762, 20.215], [1.167, 0.778, 18.671], [1.184, 4.446, 16.536], [10.238, 9.541, 23.513], [4.231, 5.938, 19.574], [0.888, 7.79, 23.934], [0.882, 0.794, 23.935], [4.988, 2.542, 23.513], [5.085, 0.788, 19.238], [0.886, 4.29, 23.934], [7.753, 4.261, 20.291], [3.695, 7.793, 23.876], [3.981, 9.424, 19.858], [10.237, 2.543, 23.511], [5.753, 9.358, 15.029], [7.54, 2.373, 18.168], [2.77, 9.614, 16.153], [6.462, 9.541, 22.114], [8.985, 6.044, 21.925], [2.649, 5.975, 18.384], [3.978, 6.177, 15.673], [8.184, 5.383, 17.986], [10.493, 2.529, 18.252], [8.961, 6.354, 14.801], [1.164, 0.384, 16.632], [10.29, 4.218, 20.064], [1.686, 8.786, 14.14], [6.409, 0.784, 17.757], [8.47, 1.439, 14.856], [4.978, 10.321, 16.752], [9.724, 5.095, 16.532], [6.986, 0.488, 15.746], [4.662, 2.628, 15.145], [3.914, 9.908, 14.17], [9.762, 4.161, 13.145], [1.767, 0.404, 12.735], [10.489, 7.671, 14.351], [1.146, 2.411, 15.838]]}, "structure_after_r2SCAN": {"cell_angstrom": [10.5, 10.5, 29.0], "elements": "Si Si O O Si O O Si O Si Si Si O O O O Si Si O O O O Si O O O O O Si O Si O O O O O Si O Si O Si O O O O O O O O O Si O Si Si Si Si O Si O O O O O Si Si O O O O O O Si O O O O O O Hf O O O O O Hf O O Hf O Hf O O Hf O O O Hf Hf O Hf Hf O O Hf O O O O Hf Hf O Hf Hf Hf O O O O Hf O O O O O O O Hf O Hf Hf O O Hf O O O O Hf Hf Hf O Hf O O O Hg O O O O O O Ta Hg O Hg O Ta O Hg O Hg Hg", "tags": "1001111011100101110100101010010110101001110001111110100011100001001110101122122121122222211111211212222112122221212111122211111121222121212111221111111111111111111", "positions_angstrom": [[7.303, 5.991, 14.67], [10.06, 7.42, 6.161], [2.42, 7.739, 7.299], [3.782, 7.964, 9.542], [2.273, 1.576, 11.782], [0.829, 3.45, 9.363], [5.05, 4.175, 12.232], [6.4, 3.985, 6.707], [7.26, 0.496, 10.897], [5.124, 2.581, 12.147], [7.809, 4.277, 9.49], [7.18, 6.887, 5.854], [9.618, 8.591, 7.213], [5.455, 2.18, 10.605], [2.889, 2.609, 8.223], [0.404, 9.728, 9.834], [1.863, 4.1, 10.447], [5.942, 5.443, 11.827], [6.654, 5.325, 5.765], [1.217, 5.548, 10.71], [2.307, 5.9, 5.504], [6.117, 7.909, 5.124], [4.493, 8.071, 10.988], [0.992, 3.598, 6.697], [4.859, 6.621, 11.585], [8.722, 7.001, 5.295], [9.969, 7.387, 9.973], [6.251, 1.048, 8.271], [8.091, 9.01, 7.577], [6.929, 5.772, 13.061], [3.432, 8.661, 8.149], [2.296, 0.97, 10.294], [5.839, 2.129, 13.551], [0.709, 1.144, 8.145], [6.735, 5.068, 10.437], [4.889, 4.062, 7.277], [10.128, 5.949, 10.663], [2.571, 5.163, 7.978], [4.986, 8.916, 5.749], [9.836, 2.304, 13.901], [1.538, 0.158, 9.122], [8.705, 9.031, 11.537], [0.806, 8.001, 5.257], [0.138, 6.085, 6.922], [6.625, 2.439, 6.126], [6.774, 9.632, 13.234], [7.855, 2.682, 9.795], [9.647, 5.921, 12.197], [1.627, 3.081, 11.73], [9.238, 4.944, 9.744], [2.704, 9.544, 13.11], [2.778, 10.134, 8.142], [9.511, 8.915, 10.122], [1.266, 2.675, 8.032], [3.678, 4.028, 8.343], [6.469, 0.862, 6.646], [3.296, 8.786, 11.817], [7.147, 9.586, 11.692], [4.138, 7.857, 15.612], [7.447, 4.266, 7.906], [7.717, 10.283, 6.59], [4.834, 8.659, 7.355], [3.55, 8.438, 5.062], [6.711, 1.528, 9.807], [1.484, 5.181, 6.752], [7.299, 7.582, 7.34], [3.465, 4.195, 9.998], [8.291, 9.379, 9.117], [7.63, 0.49, 20.181], [5.354, 0.035, 5.721], [5.914, 8.842, 10.892], [2.321, 7.546, 5.684], [-0.034, 6.001, 18.568], [7.518, 9.585, 18.025], [3.611, 3.938, 23.748], [6.057, 7.433, 23.796], [2.673, 9.249, 18.11], [6.376, 5.681, 21.984], [7.493, 0.433, 22.264], [1.52, 7.719, 16.379], [3.656, 5.678, 21.788], [3.682, 3.927, 14.967], [2.417, 7.552, 20.103], [8.91, 9.18, 21.787], [7.494, 3.932, 22.27], [8.864, 7.433, 23.745], [3.61, 0.434, 23.739], [2.245, 7.43, 22.266], [6.052, 0.428, 23.789], [1.341, 7.409, 18.321], [3.705, 1.885, 12.437], [10.095, 0.478, 19.956], [8.777, 9.32, 19.664], [6.746, 7.433, 15.099], [8.858, 0.435, 23.74], [4.939, 7.465, 19.625], [6.31, 4.084, 17.647], [10.158, 5.68, 23.373], [5.337, 2.409, 16.726], [2.245, 3.932, 22.27], [4.91, 9.178, 23.368], [6.375, 2.183, 21.982], [1.13, 9.181, 21.986], [3.765, 2.158, 19.698], [5.085, 5.564, 17.718], [6.055, 3.928, 23.8], [5.03, 3.671, 19.322], [8.904, 2.186, 21.788], [4.907, 5.679, 23.376], [2.242, 0.433, 22.268], [3.655, 2.189, 21.789], [8.859, 5.532, 19.698], [7.496, 7.43, 22.27], [1.185, 3.906, 18.536], [1.126, 5.68, 21.979], [0.007, 8.914, 18.684], [2.55, 3.9, 20.143], [3.134, 1.174, 15.386], [8.904, 2.173, 19.628], [8.862, 3.938, 23.746], [3.658, 9.178, 21.783], [1.125, 2.181, 21.978], [2.499, 0.393, 20.153], [6.795, 4.701, 15.531], [2.4, 2.169, 18.254], [8.109, 7.422, 20.099], [1.054, 0.401, 18.573], [0.944, 4.058, 16.377], [10.157, 9.18, 23.375], [4.042, 5.629, 19.457], [0.807, 7.428, 23.796], [0.801, 0.433, 23.797], [4.907, 2.181, 23.375], [4.982, 0.468, 19.139], [0.805, 3.929, 23.796], [7.663, 3.904, 20.139], [3.614, 7.432, 23.738], [3.907, 9.082, 19.723], [10.156, 2.181, 23.373], [5.754, 9.122, 14.955], [7.436, 2.075, 18.032], [2.772, 9.399, 16.034], [6.381, 9.179, 21.976], [8.904, 5.683, 21.787], [2.483, 5.601, 18.21], [3.89, 5.887, 15.488], [7.957, 5.196, 17.884], [10.369, 2.118, 18.128], [8.965, 6.072, 14.811], [1.054, 0.018, 16.523], [10.187, 3.878, 19.884], [1.731, 8.745, 14.118], [6.358, 0.464, 17.704], [8.275, 1.364, 14.721], [4.917, 9.981, 16.694], [9.468, 4.602, 16.554], [6.857, 0.341, 15.676], [4.512, 2.317, 15.066], [4.013, 9.818, 14.035], [9.657, 4.113, 13.074], [1.777, 0.355, 12.714], [10.559, 7.441, 14.62], [0.925, 2.002, 15.712]]}, "run_times": ["melt and quench of 2 cells with the learned potential PET-MAD, 64 runs (163 atoms): 2,090 to 4,747 s each on 4 vCPUs (AMD EPYC, Intel Xeon).", "r²SCAN relaxation, 121 runs (163 atoms): 178 to 1,068 s each on 16 vCPUs (AMD EPYC, Intel Xeon).", "HSE06 single point, 3 runs (163 atoms): 569 to 988 s each on 16 vCPUs (AMD EPYC, Intel Xeon)."]}